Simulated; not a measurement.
{"formula": "WCo5", "space_group": "P-62m", "property": "magnetocrystalline anisotropy and orbital moments", "method": {"name": "r²SCAN with spin–orbit coupling, in the projected form, by second variation, summed by tetrahedra, without the spins' canting", "program": "dft", "known_error": "On 20 ferromagnetic metals in our tests, given their measured structures and orders, it had the measured easy direction for 16 and the anisotropy constant within a factor of two for 10, but another order can reverse its sign. r²SCAN has no unique form for spins that can tilt. On 60 random magnets with small cells, in the DFT code but with smearing, older PAW data and coarser k-meshes, the spin–orbit part in its multicollinear form, which we trust less, differed from the projected form's by a median of 21%, and had the other sign for 6."}, "notes": ["The anisotropy is for 0 K, and includes the dipolar energy. We haven't tested the orbital moments against measurements.", "An element's sites are numbered as they come in the structure.", "The remaining notes are on the crystal's structure and ground state.", "r²SCAN puts the magnetic metals Cr, Fe and Co too low in energy beside many of their compounds, so one that has been made can seem unstable, most of all where that element is among its competing phases.", "r²SCAN can give a metal moments that are too large, or that the real one lacks, and can choose the wrong order."], "caution": "Some of these results are doubtful; see the notes after them.", "values": {"anisotropy_constant_MJ_per_m3": -0.1, "anisotropy_energy_meV_per_magnetic_atom": -0.0084, "easy_plane_at_right_angles_to": "c", "direction_is_clear_of_the_k_point_error": false, "spin_magnetisation_T": 1.11, "orbital_moments_μB": {"spins along c": {"W": -0.001, "Co1": 0.079, "Co2": 0.09}, "spins along a": {"W": 0.031, "Co1": 0.066, "Co2": 0.079}}}, "structure": {"cell": {"a": 4.378, "c": 4.094}, "sites": [["W", "1a", 0, 0, 0], ["Co", "2c", "1/3", "2/3", 0], ["Co", "3g", 0.3497, 0, 0.5]], "relaxed_in": "r²SCAN", "starting_structure": "a calculated one from the Alexandria database"}, "ground_state": {"method": "r²SCAN", "program": "dft", "energy_above_hull_meV_per_atom": 169, "magnetic_order": "ferromagnetic"}, "notes_on_the_results": {"notes": ["Spin–orbit coupling is added to the collinear state by second variation. In r²SCAN the spin moments within atomic spheres are W −0.36, Co1 1.35, Co2 1.59 μB. The magnetic atoms are taken to be those of Co1 and Co2.", "The spins come out lying in the plane at right angles to c. Along c they cost 0.0084 meV per magnetic atom more, so K = −0.100 MJ/m³, to within about 0.128 from the k-points and how they are summed. K is too near its error, so which direction is easier isn't settled.", "In meV per magnetic atom, the energy along a less that along c is made of +0.0142 from spin–orbit coupling in second variation with smearing, −0.0217 from removing the smearing and −0.0010 from the dipolar fields between the atoms (without a sample's shape). Half the change in each element's spin–orbit energy is W −0.1978, Co +0.2169. That splits what two elements cause together equally between them, and would add up to the first part if second order were exact. The shares leave out what removing the smearing adds, so they are at best a rough guide to which element causes the anisotropy.", "Orbital moments are means over a site's atoms, projected on orthogonalised (Löwdin) atomic orbitals, in second variation, and positive where parallel to the atom's spin.", "The anisotropy field 2|K|/M would be 0.226 T, but no field, magnetic hardness or energy product is given as a value, since K's sign isn't settled.", "The elements' parts nearly cancel, so second variation may be far off a self-consistent result.", "The dipolar part is summed over the spin density of the run without spin–orbit coupling. It leaves out each atom's field on itself, taking an atom to be all the points that lie nearest to it.", "In its projected form, r²SCAN sees the spin density only along the direction that is being tested, so a tilt of the spins away from that direction has no exchange field. Symmetry lets the spins cant when they lie along some of these directions. The projected form leaves out the energy of that canting, which can exceed the whole anisotropy, and reverse its sign.", "The finest k-mesh has 19,683 points. The directions' energies are summed on it by tetrahedra, which have no smearing but converge more slowly with the k-mesh. The density, the spin and orbital moments and the elements' shares have a Gaussian smearing of 0.1 eV. The PAW data and the cutoff, of 561 eV, are the defaults of the DFT code."]}, "run_times": {"this_property": ["r²SCAN single point (6 atoms, 9×9×9 k-mesh, spin-polarised): 26 s on 4 vCPUs (Intel Xeon).", "NumPy and SciPy, dipolar sum over the spin density: 4 s on 4 vCPUs (Intel Xeon).", "r²SCAN single point with force-theorem magnetic anisotropy, continued from the converged state, 2 runs (6 atoms, 9×9×9 k-mesh, spin-polarised): 3.5 min (18×18×18 k-mesh for the non-self-consistent bands) and 7.2 min (27×27×27 k-mesh for the non-self-consistent bands) on 4 vCPUs (Intel Xeon).", "Together these used 45 vCPU-minutes."]}}